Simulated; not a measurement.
{"formula": "Cm2H4Se", "space_group": "R-3m", "property": "refractive index and optical absorption", "method": {"name": "r²SCAN by independent particles, moved to HSE06's gap, without excitons, local fields, phonons or spin–orbit coupling", "program": "dft", "known_error": "We have no test on magnets, and in our tests on 54 other crystals with direct gaps over 1.2 eV, it missed the refractive index measured below the gap by 3% on average."}, "notes": ["In a magnet one shift for all transitions is crude, and those within an ion's own shell, which colour many such crystals, are missing. If p, d or f levels of Cm form a band edge, spin–orbit coupling mixes them, which can shrink the spread between polarisations. r²SCAN misplaces the f levels of Cm, so the transitions from or to them are unreliable.", "The onsets share the error of HSE06's gap. We have no test on such magnets, and in our tests on four magnetic dioxides of actinides HSE06 missed the measured gap by 0.3 eV on average.", "Coordinates of k are in the reciprocal axes of the conventional cell.", "The remaining notes are on the crystal's structure and ground state.", "Nearly all the compounds of Cm from which the hull is built are copies of like elements' compounds, so a missing competing phase is likelier than usual.", "The gap in r²SCAN is typically 20 to 30% too narrow, by our tests.", "With spin–orbit coupling a gap in r²SCAN is usually too narrow, so it needn't be nearer the real one than the gap without.", "r²SCAN can choose the wrong magnetic order, or give one to a crystal that really has none."], "caution": "Some of these results are doubtful; see the notes after them.", "structure": {"cell": {"a": 3.862, "c": 21.92}, "sites": [["Cm", "6c", 0, 0, 0.2415], ["H", "6c", 0, 0, 0.1374], ["H", "6c", 0, 0, 0.4343], ["Se", "3a", 0, 0, 0]], "relaxed_in": "r²SCAN", "starting_structure": "a guess, made by putting other elements into another crystal's structure, with its cell estimated from like compounds, by learned potentials and a fit to DFT's volumes"}, "values": {"refractive_index_at_long_wavelengths": 2.74, "electronic_permittivity": 7.52, "refractive_index_at_589_nm": 3.14, "refractive_index_at_589_nm_by_polarisation": {"across c": 3.25, "along c": 2.89}, "birefringence_at_long_wavelengths": 0.097, "birefringence_at_589_nm": 0.361, "abbe_number": null, "onset_of_direct_absorption_at_1_per_μm_eV": 2.24, "onset_above_band_gap_eV": 0.12, "onset_of_direct_absorption_at_10_per_μm_eV": 2.28, "direct_absorption_at_589_nm_per_μm": 0, "efficiency_of_an_ideal_solar_cell_0.5_μm_thick_by_direct_absorption_percent": 16.6}, "ground_state": {"method": "r²SCAN", "program": "dft", "energy_above_hull_meV_per_atom": 0, "magnetic_order": "antiferromagnetic"}, "notes_on_the_results": {"notes": ["Every transition is moved up by 0.42 eV, which makes the least direct gap 2.24 eV, as in HSE06. The band gap in HSE06 is 2.11 eV, and without phonons nothing is absorbed between the two.", "The transition across r²SCAN's least direct gap, at the zone-boundary point k = (0, 0, 1.5), is allowed: its Kane energy 2|p|²/m is 4.40 eV, as a mean over polarisations (6.6 across c and 0.00 along c). That is summed over the 2 transitions within about 0.03 eV of the lowest.", "Some polarisation reaches 1 per μm at 2.24 eV, and at 2.36 eV all of them do, a spread of 0.12 eV. By axis, it is first reached at 2.24 eV across c and 2.36 eV along c.", "Up to 9 eV, the mean ε₂, smoothed by 0.1 eV, has peaks of 2.7 at 2.4 eV, 9.9 at 4.3 eV and 9.7 at 6.6 eV.", "The mean index rises by 0.0444 from 656 to 486 nm, for an Abbe number of 48.3, which doesn't count, since the crystal absorbs at or near those wavelengths.", "Sunlight (AM1.5G) offers 12.2 mA/cm² above the band gap of 2.11 eV, of which a film 500 nm thick on a mirror, with no reflection at its front, absorbs 10.0 by direct transitions. With only the radiative loss of a perfect absorber with that gap, a film's efficiency would be 16.6%.", "Spin–orbit coupling, which is left out, narrows the band gap by an estimated 0.17 eV, and may move the onsets by as much. The absorption at 589 nm could then be much stronger.", "The remaining notes are on the crystal's structure and ground state.", "In rougher runs, whose k-points may differ, another magnetic order lies only 2.3 meV per Cm above the one that is given, and has a gap in r²SCAN that is about 0.9 eV narrower."]}, "run_times": {"this_property": ["HSE06 single point with band energies (7 atoms, 81 k-points, bands at 5 k-points, spin-polarised): 48 s on 16 vCPUs (Intel Xeon).", "r²SCAN single point with independent-particle optics, 2 runs (7 atoms, 400 k-points, spin-polarised): 20 s (1 k-point for the optics, 35 empty bands) and 5.0 min (46 empty bands, k·p interpolation between the k-points) on 4 vCPUs (AMD EPYC).", "Together these used 34 vCPU-minutes."]}}